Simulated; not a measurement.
{"formula": "Sc2O3", "space_group": "Ia-3", "property": "point defect", "of": {"defect": "H on O's site"}, "method": {"name": "DD-RSH-CAM supercell at one k-point, with the atoms relaxed from where r²SCAN left them after a search in PBEsol, and corrected for its size, with r²SCAN's changes of energy in a larger supercell of 160 atoms", "program": "VASP 6.6.1, with our DFT code for the band gap and the permittivities, and pydefect 0.10.1 for the correction", "known_error": "This sort of defect wasn't checked systematically, but donors' levels deeper than 0.1 eV were 0.4 eV from measured ones on average, and anion vacancies' 0.2 eV; those tests had no larger supercell and no relaxation in the hybrid. This method failed a later check on impurities of many sorts, though it would have passed without the cases in Ge. It missed 6 of 24 measured levels, and we allowed at most a fifth. With each missed one put at a band edge, it was off by 19% of the gap on average, and a guess of mid-gap by 28%. That leaves out 82 more, which it hadn't settled or hadn't been run for. Of the 17 in hosts other than Ge it missed 3, and was off by 14%, against that guess's 25%."}, "notes": ["Only the nearest neighbours are listed, so longer bonds may be left out.", "In our tests on nine oxides of Zn, Cd or main-group metals, DD-RSH-CAM's gap was always wider than the measured one, by 0.7 eV on average. So this gap may be too wide, and levels may lie nearer one edge or both than is given.", "The remaining notes are on the crystal's structure and ground state.", "The gap in r²SCAN is typically 20 to 30% too narrow, by our tests."], "caution": "The crystal's structure or ground state is in some doubt; see the notes after the results.", "structure": {"cell": {"a": 9.836}, "sites": [["Sc", "8a", 0, 0, 0], ["Sc", "24d", 0.2859, 0, 0.25], ["O", "48e", 0.0955, 0.1415, 0.6312]], "relaxed_in": "r²SCAN", "starting_structure": "a measured one from the Crystallography Open Database"}, "values": {"host_band_gap_eV": 7.29, "stable_charges": [1, 0, -1], "transition_levels": [{"charges": "+1/0", "above_valence_band_eV": 6.09, "below_conduction_band_eV": 1.2}, {"charges": "0/-1", "above_valence_band_eV": 6.42, "below_conduction_band_eV": 0.86}], "capture_of_a_carrier": {"charge_before": 0, "captures": "hole", "zero_phonon_line_eV": 6.09, "relaxation_energy_eV": 1.06, "mean_phonon_energy_meV": 72, "huang_rhys_factor": 14.7, "classical_barrier_to_nonradiative_capture_eV": 5.95, "emission_peak_if_radiative_eV": 5.03, "emission_width_at_300_K_eV": 0.69}}, "ground_state": {"method": "r²SCAN", "program": "our DFT code", "energy_above_hull_meV_per_atom": 0, "magnetic_order": "none"}, "notes_on_the_results": {"notes": ["Charges from +1 to −1 were calculated, in a supercell of 80 atoms whose images lie 9.8 Å apart. There, at one mean-value k-point, away from Γ, VASP relaxed 15 defect structures with PBEsol, and then, with r²SCAN, the best at each charge that the defect held. A relaxation stops, often at its first step in the second functional, once it is predicted to gain under 4 meV more in the first or 8 meV in the second, and that gain is counted. One that runs out of steps may have up to 50 meV left. The size correction (after Kumagai and Oba) uses a static permittivity of 15.6.", "VASP then relaxed the perfect cell and four of the defect's structures in DD-RSH-CAM, on the same lattice. The perfect cell's atoms moved by up to 0.02 Å, which gained 0.05 eV, and the defect's structures were given the same moves beforehand. The valence-band top is the perfect cell's highest level, moved by r²SCAN's step from its k-point to the true top. The gap of 7.29 eV is DD-RSH-CAM's by our DFT code on r²SCAN's structure, plus the 0.05 eV by which relaxing widened it at the cell's k-point. DD-RSH-CAM's share of exact exchange falls from 100% at short range to 24% at long range, which is the inverse of the crystal's electronic permittivity, and is half way between at 0.3 Å.", "With r²SCAN, VASP also relaxed the states that are stable or nearly so in a larger supercell, of 160 atoms whose images lie 13.9 Å apart, and corrected them likewise. That changed their energies by −0.01 eV at +1, +0.01 eV at 0 and +0.04 eV at −1. DD-RSH-CAM wasn't run in that cell, and its energies at those charges are given the same changes.", "As the Fermi level rises through the gap, the defect's charge goes from +1 to 0, then −1. (+1/0) lies 6.09 eV above the valence-band top and 1.20 eV below the conduction-band bottom. (0/−1) lies 6.42 eV above the valence-band top and 0.86 eV below the conduction-band bottom.", "Counting from the valence-band top, the study from r²SCAN's energies, in HSE06's gap of 5.7 eV, has (+1/0) at 4.91 eV; (0/−1) at 5.20 eV. That puts (+1/0) 0.78 eV and (0/−1) 0.49 eV below HSE06's conduction-band bottom.", "At a charge of +1, it has 4 Sc at 2.17 to 2.27 Å and 1 O at 2.64 Å, where O had 4 Sc at 2.08 to 2.15 Å and 1 O at 2.71 Å. At a charge of 0, with one unpaired electron and 59% of the atoms' spin on two Sc, it has 4 Sc at 2.07 to 2.34 Å, where O had 4 Sc at 2.08 to 2.15 Å. At a charge of −1, it has 3 Sc at 1.99 to 2.14 Å, where O had 4 Sc at 2.08 to 2.15 Å (of which 1 Sc is now 2.64 Å away), and lies 0.5 Å off the site.", "The defect's own relaxation in DD-RSH-CAM gained 0.03 eV at +1, 0.10 eV at 0 and 0.10 eV at −1.", "At a charge of 0 the defect can capture a hole from the valence-band top, which frees 6.09 eV. The atoms then move, by 1.6 amu^½ Å in mass-weighted distance, and give 1.06 eV to phonons, so the emission peaks at 5.03 eV. Of that relaxation, 0.35 eV is the correction for the cell's size, mostly for the ions' polarisation beyond it. The motion and its forces are only those within the cell. By the forces that set off that motion, the phonons' mean energy is 72 meV, and so the Huang–Rhys factor is 15. That makes the band 0.65 eV wide at half its height in the cold, and 0.69 eV at 300 K. The two states' parabolas cross 6.0 eV up, which is the classical barrier to capture without light. Any error in DD-RSH-CAM's gap passes into these energies. Stiff modes rule the phonons' mean energy, so the Huang–Rhys factor is a lower bound. This hybrid's light wasn't checked against measurement.", "The functionals r²SCAN, HSE06 and DD-RSH-CAM agree that this defect can turn positive (a donor level) or negative (an acceptor level), and that it is stable at a charge of +1, 0 and −1. A level counts here however deep it is, and needn't dope the crystal. Of the levels that can be compared, (0/−1) differs most: r²SCAN, HSE06 and DD-RSH-CAM put it 91%, 95% and 88% of the way up their gaps, and differ by 7% of the gap. These results aren't independent: each hybrid starts from r²SCAN's structures and spins and tries no other charge, and r²SCAN takes HSE06's band edges.", "The remaining notes are on the crystal's structure and ground state.", "Only estimates put some other structures of this formula higher, so one may still be lower. They rest partly on a stored DFT result in ABINIT's r²SCAN, shifted by a fit to the scale of our DFT code's r²SCAN, and partly on a structure that a learned potential relaxed, and DFT didn't."]}, "run_times": {"this_property": ["Our DFT code, r²SCAN DFPT permittivity and Born charges with their ground state (40 atoms, 3×3×3 k-mesh, further k-points of its own for the field's response): 35 s on 16 vCPUs (AMD EPYC).", "Our DFT code, RPA@r²SCAN dielectric matrix at one q-point with its ground state (40 atoms, 1 k-point, 1,985 empty bands, 150 eV screening cutoff): 77 s on 16 vCPUs (Intel Xeon).", "Our DFT code, DD-RSH-CAM single point (40 atoms, 3×3×3 k-mesh): 1.9 min on 16 vCPUs (AMD EPYC).", "Our DFT code, DD-RSH-CAM's screened stand-in single point with band energies (40 atoms, 3×3×3 k-mesh, bands at 3 k-points): 4.7 min on 16 vCPUs (Intel Xeon).", "Our DFT code, r²SCAN single point (40 atoms, 3×3×3 k-mesh): 9 s on 4 vCPUs (AMD EPYC).", "Our DFT code, HSE06 single point with band energies (40 atoms, 3×3×3 k-mesh, bands at 3 k-points): 2.1 min on 16 vCPUs (AMD EPYC).", "Our DFT code, r²SCAN single point with band energies (40 atoms, 4×4×4 k-mesh, bands at 4 k-points): 6 s on 16 vCPUs (AMD EPYC).", "Our DFT code, r²SCAN DFPT Γ-point phonons, permittivity and Born charges with their ground state (40 atoms, 3×3×3 k-mesh, further k-points of its own for the field's response): 77 s on 16 vCPUs (AMD EPYC).", "pydefect, finite-size charge corrections, 27 runs: 2 to 4 s each on 4 vCPUs, summing to 70 s.", "Its runs, timed or not, include those on the perfect crystal, and the semilocal search for the defect's structures."]}}